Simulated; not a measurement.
{"material": "P6/mmm YCo₅(10-10) on Cmcm ScGe₂(001)", "family": "joints between two conductors", "design": {"substrate": "ScGe2", "film": "YCo5", "fit": 1}, "method": "One abrupt interface between two stoichiometric slabs in vacuum, at 0 K, with the film strained to the substrate. Indices are on the axes of each space group's standard setting. Each crystal was relaxed beforehand in r²SCAN+rVV10 in VASP. The learned potential PET-MAD ranked its faces and endings, and with D3 chose the arrangement, and but for magnetic metals and some other magnets set the film's thinning and inner displacements and each slab's far face, which DFT holds as they are. r²SCAN+rVV10 in our DFT code (PAW, 480 eV, dipole correction) relaxed up to 6 Å on each side of the interface, and the same atoms of each slab alone, for up to three pairs of endings. The values are those of the pair with the highest work of separation less the cost of its two cuts, which is the potential's less what the bare slabs gain in DFT.", "check_against_measurements": {"summary": "The works were compared with published values for 30 pairs. The 6 pairs of solid elements, whose values rest on estimated surface energies, were 0.27 J/m² off (root mean square), but the 24 of a metal on a carbide, nitride or boride, mostly measured as liquid drops and then raised by 28% (the median by which the solid metals' calculated surface energies exceed their liquids' measured surface tensions), were 1.3 J/m² too high on average, and their differences hardly beat predicting none (1.15 against 1.26 J/m²). The work functions of 41 faces, nearly all of elements, were 0.31 eV off, and 0.11 eV too low on average. Works between other compounds, and the distance, are unchecked. About a fifth of the library was added after this comparison: most of its magnets, ordered alloys and semimetals, every crystal of over 24 atoms, and those with Pr, Nd or a noble gas.", "properties": {"work of separation": {"bar": "missed, with an error in a change of 1.18 J/m², against a bar of 0.45 and 1.44 for predicting no change", "least_change_taken_as_resolved": "1.45 J/m²"}, "contact potential": {"bar": "missed, with an error in a change of 0.41 eV, against a bar of 0.30 and 0.82 for predicting no change", "least_change_taken_as_resolved": "0.45 eV"}}}, "warnings": ["r²SCAN often makes a magnetic metal's moments too large, as it may YCo₅'s.", "Nothing tests how far the two crystals would react in time, or whether this interface could be grown. Other faces, endings or oxygen contents can give very different values."], "substrate": {"formula": "ScGe2", "space_group": "Cmcm", "lattice_lengths_A": [3.868, 14.955, 3.777], "face": "(001)", "cells_in_the_ending": 1, "outer_planes_before_relaxing": "ScGe₂, ScGe₂ at 1.9 Å", "on_the_relaxed_bare_face": "each element's outermost atom lies at a depth of 0.0 Å for Ge and 0.2 Å for Sc", "bare_work_function_eV": 4.25}, "film": {"formula": "YCo5", "space_group": "P6/mmm", "lattice_lengths_A": [4.921, 4.921, 3.888], "face": "(10-10)", "cells_in_the_ending": 1, "outer_planes_before_relaxing": "Co, Co₂ at 0.7 Å, Co at 1.4 Å, YCo at 2.8 Å", "on_the_relaxed_bare_face": "each element's outermost atom lies at a depth of 0.0 Å for Co and 2.7 Å for Y", "note": "The lattice lengths are the unstrained crystal's, and the bare levels the strained film's.", "bare_work_function_eV": 4.89}, "fit": "3 cells of YCo₅(10-10) on 2 of ScGe₂(001), with [0001] along [100], in 57.8 Å² and 96 atoms; the film is strained by +1.3% and −0.5% in the plane and −0.4% along its normal", "values": {"work_of_separation_J_per_m2": 3.5, "shortest_distance_across_A": 2.35, "contact_potential_eV": 0.64}, "standard_errors": {}, "definitions": {"work_of_separation_J_per_m2": "The energy to part the interface into two relaxed slabs, with the film still strained.", "shortest_distance_across_A": "The shortest distance between an atom of the substrate and one of the film.", "contact_potential_eV": "The film's work function less the substrate's, on the bare faces that join."}, "search": ["the learned potential PET-MAD, with D3's dispersion, relaxed 32 placings of 2 pairs of endings, and has a work of separation of 4.51 J/m² for this one", "ScGe₂ ends, before relaxing and in one cell of its face, in ScGe₂, ScGe₂ at 1.9 Å", "YCo₅ ends, before relaxing and in one cell of its face, in Co, Co₂ at 0.7 Å, Co at 1.4 Å, YCo at 2.8 Å", "the potential has no spin, and was given Ni in place of Co", "in the search, magnetic YCo₅ kept its bulk's structure throughout"], "other_endings": ["in the same DFT with YCo₅ ending in YCo, Co at 1.4 Å, Co₂ at 2.1 Å, Co at 2.8 Å, which ranks 0.60 J/m² behind: contact potential −0.92 eV and work of separation 2.93 J/m², with a bare work function of 3.33 eV for YCo₅ and Co–Ge nearest across (its joined cell's furthest atom, of Ge, moved 0.61 Å)"], "bonding": "shortest distance across 2.35 Å (Co–Ge, the film's atom first); contacts within 1.17 times their covalent radii and 0.7 Å of both atoms' shortest: Co–Ge 32.8 per nm² at 2.35–2.82 Å, Co–Sc 15.6 per nm² at 2.61–3.11 Å", "magnetism": ["bulk YCo₅ is ferromagnetic, with 0.5 µB on Y (opposed) and 1.7 to 1.8 µB on Co and 7.8 µB for each formula unit, which came lowest from 10 collinear starts in VASP's r²SCAN before it was relaxed, by 117 meV for each magnetic atom; longer and non-collinear orders weren't tried, and the real crystal's may differ", "in our DFT code's spheres, which differ from VASP's, its magnetic atoms nearest the interface have 1.5 to 2.0 µB on Co, against 2.0 to 2.1 µB on Co at the bare face; inside the slab they have 1.8 to 1.9 µB on Co", "with spins started as in the bulk, the joined cell has 73.6 µB, and its parts 75.3"], "moments_of_the_structures_atoms_bohr_magnetons": [0.01, 0.01, -0.0, 0.0, 0.0, 0.0, 0.01, 0.0, -0.01, 0.0, 0.0, 0.0, 0.01, 0.01, -0.0, 0.02, 0.01, -0.0, -0.05, -0.01, -0.01, 0.02, -0.0, 0.02, 0.01, 0.0, 0.0, 0.01, 0.0, 0.0, -0.0, -0.0, 0.0, -0.01, -0.0, -0.01, 0.03, -0.01, 0.01, -0.09, -0.0, -0.01, -0.21, 1.95, 1.8, 1.86, 1.86, 1.84, -0.24, 1.87, 1.86, 1.88, 1.89, 1.86, -0.2, 1.94, 1.83, 1.64, 1.79, 1.94, -0.21, 1.95, 1.78, 1.86, 1.85, 1.85, -0.24, 1.89, 1.87, 1.89, 1.86, 1.84, -0.21, 1.89, 1.87, 1.74, 1.98, 1.47, -0.21, 1.95, 1.81, 1.85, 1.86, 1.85, -0.23, 1.87, 1.83, 1.83, 1.88, 1.82, -0.2, 1.94, 1.8, 1.9, 1.97, 1.64], "structure": {"cell_A": [[3.868, 0.0, 0.0], [0.0, 14.955, 0.0], [0.0, 0.0, 38.4]], "symbols": "Sc Ge Ge Sc Ge Ge Sc Ge Ge Sc Ge Ge Sc Ge Ge Sc Ge Ge Sc Ge Ge Sc Ge Ge Sc Ge Ge Sc Ge Ge Sc Ge Ge Sc Ge Ge Sc Ge Ge Sc Ge Ge Y Co Co Co Co Co Y Co Co Co Co Co Y Co Co Co Co Co Y Co Co Co Co Co Y Co Co Co Co Co Y Co Co Co Co Co Y Co Co Co Co Co Y Co Co Co Co Co Y Co Co Co Co Co", "substrate_atoms": 42, "positions_from_the_learned_potential_A": [[0.0, 1.52, 7.34], [0.0, 6.91, 7.12], [1.94, 3.64, 7.45], [1.94, 5.99, 9.15], [1.93, 0.79, 9.22], [0.01, 3.81, 9.11], [0.0, 1.56, 11.13], [3.87, 6.62, 11.12], [1.94, 3.74, 11.16], [1.93, 5.94, 13.0], [1.93, 0.84, 13.0], [-0.0, 3.76, 13.0], [3.87, 1.53, 14.89], [3.87, 6.67, 14.9], [1.94, 3.71, 14.98], [1.94, 5.95, 16.76], [1.93, 0.62, 16.75], [0.0, 3.85, 16.74], [0.0, 1.61, 18.35], [0.0, 6.6, 18.66], [1.94, 3.84, 19.13], [1.94, 9.0, 7.34], [1.94, 14.39, 7.12], [0.01, 11.12, 7.45], [0.0, 13.47, 9.15], [0.0, 8.27, 9.22], [1.94, 11.28, 9.11], [1.94, 9.04, 11.13], [1.93, 14.1, 11.12], [0.0, 11.22, 11.16], [3.87, 13.42, 13.0], [0.0, 8.32, 13.0], [1.93, 11.24, 13.0], [1.93, 9.03, 14.91], [1.93, 14.04, 14.85], [0.01, 11.19, 14.86], [3.87, 13.41, 16.78], [3.87, 8.34, 16.81], [1.94, 11.25, 16.79], [1.94, 8.97, 18.82], [1.97, 14.19, 19.14], [0.0, 11.27, 18.63], [1.94, 11.48, 31.28], [0.0, 13.97, 31.28], [1.94, 13.97, 29.86], [0.0, 12.73, 29.16], [0.0, 10.23, 29.16], [1.94, 11.48, 28.45], [1.94, 13.97, 27.04], [0.0, 11.48, 27.04], [1.94, 11.48, 25.62], [0.0, 10.23, 24.91], [0.0, 12.73, 24.91], [1.94, 8.99, 24.21], [1.94, 11.48, 22.79], [0.0, 13.97, 22.79], [1.94, 13.97, 21.38], [0.0, 12.73, 20.67], [0.0, 10.23, 20.67], [1.94, 11.48, 19.96], [1.94, 6.5, 31.28], [0.0, 8.99, 31.28], [1.94, 8.99, 29.86], [0.0, 7.74, 29.16], [0.0, 5.25, 29.16], [1.94, 6.5, 28.45], [1.94, 8.99, 27.04], [0.0, 6.5, 27.04], [1.94, 6.5, 25.62], [0.0, 5.25, 24.91], [0.0, 7.74, 24.91], [1.94, 4.0, 24.21], [1.94, 6.5, 22.79], [0.0, 8.99, 22.79], [1.94, 8.99, 21.38], [0.0, 7.74, 20.67], [0.0, 5.25, 20.67], [1.94, 6.5, 19.96], [1.94, 1.51, 31.28], [0.0, 4.0, 31.28], [1.94, 4.0, 29.86], [0.0, 2.76, 29.16], [0.0, 0.26, 29.16], [1.94, 1.51, 28.45], [1.94, 4.0, 27.04], [0.0, 1.51, 27.04], [1.94, 1.51, 25.62], [0.0, 0.26, 24.91], [0.0, 2.76, 24.91], [1.94, 13.97, 24.21], [1.94, 1.51, 22.79], [0.0, 4.0, 22.79], [1.94, 4.0, 21.38], [0.0, 2.76, 20.67], [0.0, 0.26, 20.67], [1.94, 1.51, 19.96]], "relaxed_positions_A": [[0.0, 1.52, 7.34], [0.0, 6.91, 7.12], [1.94, 3.64, 7.45], [1.94, 5.99, 9.15], [1.93, 0.79, 9.22], [0.01, 3.81, 9.11], [0.0, 1.56, 11.13], [3.87, 6.62, 11.12], [1.94, 3.74, 11.16], [1.93, 5.94, 13.0], [1.93, 0.84, 13.0], [0.0, 3.76, 13.0], [3.87, 1.53, 14.93], [3.87, 6.63, 14.88], [1.94, 3.71, 14.92], [1.94, 5.93, 16.79], [1.94, 0.63, 16.75], [0.0, 3.83, 16.78], [0.0, 1.62, 18.38], [0.0, 6.73, 18.65], [1.94, 3.83, 19.05], [1.94, 9.0, 7.34], [1.94, 14.39, 7.12], [0.01, 11.12, 7.45], [0.0, 13.47, 9.15], [0.0, 8.27, 9.22], [1.94, 11.28, 9.11], [1.94, 9.04, 11.13], [1.93, 14.1, 11.12], [0.0, 11.22, 11.16], [3.87, 13.42, 13.0], [0.0, 8.32, 13.0], [1.93, 11.24, 13.0], [1.93, 9.01, 14.9], [1.93, 14.03, 14.85], [0.0, 11.16, 14.83], [3.87, 13.38, 16.82], [3.87, 8.34, 16.75], [1.94, 11.23, 16.77], [1.94, 8.96, 18.73], [1.94, 14.32, 19.01], [0.0, 11.15, 18.54], [1.94, 11.49, 31.39], [0.0, 13.99, 31.39], [1.94, 13.99, 29.97], [0.0, 12.74, 29.27], [0.0, 10.25, 29.27], [1.94, 11.49, 28.56], [1.94, 13.99, 27.15], [0.0, 11.49, 27.15], [1.94, 11.49, 25.73], [0.0, 10.26, 25.01], [0.0, 12.76, 24.99], [1.94, 9.01, 24.34], [1.94, 11.5, 22.87], [0.0, 13.95, 22.82], [1.94, 13.88, 21.46], [0.0, 13.04, 20.05], [0.0, 10.31, 20.78], [1.94, 11.67, 20.17], [1.94, 6.51, 31.39], [0.0, 9.0, 31.39], [1.94, 9.0, 29.97], [0.0, 7.76, 29.27], [0.0, 5.26, 29.27], [1.94, 6.51, 28.56], [1.94, 9.0, 27.15], [0.0, 6.51, 27.15], [1.94, 6.51, 25.73], [0.0, 5.28, 25.04], [0.0, 7.78, 25.01], [1.94, 4.04, 24.35], [1.94, 6.53, 22.85], [0.0, 9.03, 22.85], [1.94, 8.98, 21.34], [0.0, 7.74, 20.83], [0.0, 5.23, 20.75], [1.94, 6.24, 19.88], [1.94, 1.52, 31.39], [0.0, 4.02, 31.39], [1.94, 4.02, 29.97], [0.0, 2.77, 29.27], [0.0, 0.28, 29.27], [1.94, 1.52, 28.56], [1.94, 4.02, 27.15], [0.0, 1.52, 27.15], [1.94, 1.52, 25.73], [0.0, 0.24, 25.04], [0.0, 2.75, 25.05], [1.94, 14.03, 24.29], [1.94, 1.51, 22.95], [0.0, 4.04, 22.97], [1.94, 4.07, 21.54], [0.0, 2.82, 20.83], [0.0, 0.3, 20.77], [1.94, 1.59, 20.25]], "largest_force_eV_per_A": 0.04}, "run_times": ["structure search with the learned potential PET-MAD and D3 (96 atoms): 142 s on 16 vCPUs (AMD EPYC).", "r²SCAN+rVV10 relaxation of a slab in our DFT code, 5 runs (42 to 96 atoms): 73 to 3,433 s each on 16 vCPUs (AMD EPYC).", "r²SCAN+rVV10 single point of a slab in our DFT code, 2 runs (96 atoms): 292 to 472 s each on 60 vCPUs (AMD EPYC, Intel Xeon).", "r²SCAN+rVV10 single point of a slab in our DFT code, 3 runs (42 to 54 atoms): 25 to 39 s each on 16 vCPUs (AMD EPYC)."]}